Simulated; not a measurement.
{"formula": "Pd5InP", "space_group": "P4/mmm", "property": "Seebeck coefficient against doping and temperature", "of": {"carriers": "electrons"}, "method": {"name": "Boltzmann equation at a constant relaxation time, on HSE06's bands with spin–orbit coupling, as our own script fitted them to its levels and r²SCAN's", "program": "The DFT code and BoltzTraP2 26.3.1", "known_error": "In our tests on five undoped semimetals at 300 K, it had the wrong sign in two, and missed the measured coefficients by 8 to 79 μV/K, while it gave another, Fe₂VAl, a false gap of about 1 eV. In later tests with the DFT code on ScAs and WSi₂, whose bands overlap by over 1 eV, it had the right signs, and missed their small coefficients by up to 7 μV/K. Our only test on a doped crystal whose bands overlap by over 0.1 eV in r²SCAN was Cu₃SbSe₄, which is really a semiconductor, and there it missed measured coefficients by up to 370 μV/K."}, "notes": ["Each mass is that of one parabolic band with as many electrons and the same conductivity or Seebeck coefficient. Those are of the electrons alone, and count the undoped crystal's own among them.", "The values without an axis are for grains of all orientations side by side.", "While one sign of carrier conducts, the coefficient depends on how the relaxation time changes with energy, and not on its length. The second set of values has scattering in proportion to the density of states, which in doped crystals missed measurements by more, nearly always falling short, and sometimes had the wrong sign. Among undoped semimetals it had the measured sign in CoSi, NbP, NbAs, TaAs and ScAs, but on r²SCAN's bands not in Fe₂VAl.", "Doping only moves the Fermi level in the static crystal's bands, which is crude at 10²¹ per cm³. Phonon drag and polarons are left out, and whether the crystal can be so doped or so heated isn't calculated."], "caution": "Some of these results are doubtful; see the notes after them.", "structure": {"cell": {"a": 3.948, "c": 6.962}, "sites": [["Pd", "1a", 0, 0, 0], ["Pd", "4i", 0, 0.5, 0.2988], ["In", "1c", 0.5, 0.5, 0], ["P", "1b", 0, 0, 0.5]], "relaxed_in": "r²SCAN", "starting_structure": "a calculated one from the Materials Project"}, "values": {"seebeck_coefficient_microvolt_per_K": null}, "ground_state": {"method": "r²SCAN", "program": "dft", "energy_above_hull_meV_per_atom": 0, "magnetic_order": "none"}, "notes_on_the_results": {"notes": ["The interpolation misses further points by about 15 meV, which is more than our check allows. So the figures are only a guide, and aren't counted as this crystal's values.", "The bands are r²SCAN's, corrected by a fit to HSE06's own levels at 54 k-points. Near the edges the fit misses a point that is left out of it by about 8 meV, on average.", "The bands have an overlap of 2.46 eV, against an overlap of 2.04 eV in r²SCAN with spin–orbit coupling. A narrow gap or an overlap can change much with the method, and these results with it.", "Within 0.3 eV of their bottom, the conduction bands have minima at a point near k = (0.45, 0.45, 0) (4 valleys). Here k is in the reciprocal axes of the conventional cell. Valleys with a barrier of under 15 meV between them count as one.", "BoltzTraP2 interpolated the bands from 821 k-points that symmetry leaves distinct, and misses further points in and around the overlap by about 16 meV.", "If the real crystal has a gap, even HSE06 may leave it too narrow or closed, since the structure was relaxed without one, which can move the bonds that set it.", "The undoped crystal's own electrons and holes change the coefficient by 10 μV/K or more up to 10²¹ per cm³ at 300 K, up to 10²¹ at 600 K and up to 10²¹ at 900 K, and the second set's often at heavier doping and lower temperature too. Those values hang on the overlap, and on giving electrons and holes the same relaxation time.", "The undoped values hang on the overlap, and the coefficient above all on the assumption that electrons and holes have the same relaxation time. At 300, 600 and 900 K the two sets disagree even in its sign, so the bands alone don't settle it.", "The highest power factor is sought among the dopings of 10¹⁷ to 10²¹ per cm³ that give the coefficient the carriers' own sign, and leave the Fermi level within 0.5 eV of the overlap. At 300, 600 and 900 K it is still rising at one of those limits. At 300, 600 and 900 K its coefficient is under 100 μV/K in size, so the carriers' own conduction of heat would leave a poor thermoelectric."]}, "run_times": {"this_property": ["r²SCAN+SOC single point with band energies, 10 runs (7 atoms, 486 k-points): from 11 s (bands at 12 k-points) to 36 s (bands at 133 k-points) on 16 vCPUs (AMD EPYC), summing to 3.4 min.", "Gaussian-process model of a hybrid's correction to the bands, 4 runs: 1 to 2 s each on 4 vCPUs (Intel Xeon), summing to 5 s.", "HSE06+SOC single point with band energies, 4 runs (7 atoms, 75 k-points, light settings): from 3.9 min (bands at 9 k-points) to 5.4 min (bands at 12 k-points) on 16 vCPUs (AMD EPYC), summing to 18 min.", "BoltzTraP2, band interpolation and Boltzmann transport (7 atoms, 15 bands, 821 irreducible k-points): 35 s on 4 vCPUs (Intel Xeon).", "BoltzTraP2, band interpolation and search for valleys (7 atoms, 15 bands, 821 irreducible k-points): 25 s on 4 vCPUs (Intel Xeon).", "Together these used 5.9 vCPU-hours."]}}